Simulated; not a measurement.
{"material": "amorphous SiO₂/largely crystalline HfO₂ with an oxide layer of 75% La and 25% Sm", "family": "dipole layers between amorphous silica and largely crystalline hafnia", "design": {"dopant": "La", "codopant": "Sm", "share": 25}, "added_cations_1e14_per_cm2": {"La": 5.44, "Sm": 1.81}, "method": "Learned potentials made this structure. NEP89 quenched the two films, and PET-MAD relaxed them, and then, with every mass set to 25 u, melted the middle of the stack at 5000 K, held it at 3200 K for 4.5 ps, cooled it to 1400 K in 9 ps and then to 100 K, and relaxed it. r²SCAN in our DFT code at 500 eV (PAW, Γ point, dipole correction) then relaxed it for up to 12 steps, towards 0.12 eV/Å. Atoms tagged 0 stayed where the potentials put them, and those tagged 2 moved as one body. The undoped stacks' and crystalline oxides' values were calculated beforehand in our DFT code, with the same PAW files. A threshold shift is the vacuum step of a blank, which is the same stack with a layer of HfO₂, less this stack's. The learned potential is poor for open 4f shells, so it melted Y in place of Sm, and only the DFT relaxation tells the two apart. There Sm is trivalent, with its 4f electrons held in the core, so their levels are left out of the gap.", "check_against_measurements": "This method missed its check: for six elements, differences between mean shifts were 0.32 V off, where 0.25 was allowed and predicting no change gives 0.44. That supports a large change's direction, and not its size. The other quantities are unchecked. No measured shift was compared for Sm.", "limits": "There is no silicon channel, gate metal or fixed charge, and the layer was put at the interface by hand. The potentials have no explicit long-range electrostatics. PET-MAD's energies favour large dipoles more than r²SCAN's do, so it probably exaggerates differences between layers. The slab's free faces can set its gap. The melt's height is fixed by an assumed volume for each oxide, which the added thickness mostly repeats.", "note": "This is one small glass. Its step scatters from glass to glass by 0.6 to 1.2 V, depending on the layer, so only the mean of many is a prediction. A state's shares are as our DFT code divides it among the atoms, and another division would give other shares.", "caution": "Some of these results are doubtful; see the notes after them.", "zero_of_the_shifts": "The blank only adds HfO₂ to HfO₂, which should shift nothing, yet its vacuum step lies 0.26 ± 0.05 V from that of the stack with no layer, for an unknown cause. So the zero of these shifts is unsure by about that much, and those from the blank were mostly more negative than the measured ones.", "threshold_shift_of_all_cells_V": {"mean": -0.629, "standard_error": 0.072, "cells": 127, "mean_from_the_stack_with_no_layer": -0.373}, "r2SCAN": {"vacuum_step_hafnia_less_silica_eV": -0.466, "slab_gap_eV": 4.261, "highest_filled_state_shares": {"Si": 0.0, "O": 0.95, "Hf": 0.05, "La": 0.0, "Sm": 0.0}, "lowest_empty_state_shares": {"Si": 0.02, "O": 0.48, "Hf": 0.35, "La": 0.14, "Sm": 0.01}, "threshold_shift_V": -1.15, "largest_force_left_eV_per_angstrom": 0.061, "dopants": {"La": {"effective_coordination_number": 5.65, "oxygen_bond_angstrom": 2.452, "share_of_its_oxygens_on_Si": 0.44, "share_of_its_oxygens_on_Hf": 0.52}, "Sm": {"effective_coordination_number": 5.53, "oxygen_bond_angstrom": 2.338, "share_of_its_oxygens_on_Si": 0.6, "share_of_its_oxygens_on_Hf": 0.3}}, "Si_O_Si_bridges": 41, "oxygens_on_one_Si": 14, "O_O_bonds": 0}, "structure_from_the_learned_potentials": {"cell_angstrom": [10.5, 10.5, 29.0], "elements": "Si O Si O O O O O O Si O O O O Si Si O Si O Si O O O O Si O Si Si O O Si O O Si Si Si O O O Si O Si O O O Si Si Si Si O O O O O O O O O O O Si Si O O Si O O Si O O O O Hf O O O O O O O O O O O Hf Hf Hf O Hf O O O O O Hf Hf O O Hf O Hf O O O Hf O O O O Hf Hf O O Hf O O O O Hf Hf O O Hf Hf O O Hf O O Hf O O O Hf Hf O O O Hf O Hf O Hf O O O O La O O La La Sm O La O O Sm O O La La O O", "tags": "11101010110010101110000110000110000010011010110111100110111000100001110011112122211211121222111221212222121122212221211121121112211112211221222211111111111111111111", "positions_angstrom": [[4.168, 10.038, 11.254], [0.274, 0.711, 10.096], [1.285, 7.452, 10.032], [9.895, 1.526, 5.935], [7.65, 1.418, 11.803], [2.95, 8.216, 5.213], [5.497, 0.458, 11.444], [3.954, 6.67, 8.637], [9.917, 2.395, 11.693], [8.125, 1.479, 16.973], [7.539, 0.433, 5.166], [5.524, 9.154, 5.138], [1.291, 7.259, 11.614], [8.316, 4.594, 7.578], [7.056, 0.003, 11.238], [4.426, 3.384, 8.46], [3.277, 3.04, 12.278], [7.287, 4.32, 8.798], [1.882, 2.734, 10.114], [0.412, 2.685, 6.478], [1.203, 8.597, 7.124], [1.874, 0.763, 8.102], [1.94, 2.366, 6.061], [7.258, 5.495, 9.928], [7.097, 5.403, 11.555], [10.326, 4.081, 5.913], [7.068, 9.426, 5.608], [8.041, 10.284, 8.207], [0.317, 2.795, 8.107], [4.712, 8.931, 10.13], [0.094, 0.774, 11.734], [9.375, 7.399, 7.158], [2.1, 6.208, 6.707], [9.219, 7.242, 5.541], [4.06, 9.236, 5.867], [2.875, 1.327, 6.912], [1.336, 0.969, 12.752], [3.12, 4.274, 8.132], [8.546, 5.795, 5.216], [8.363, 2.748, 11.247], [7.129, 9.348, 12.334], [1.636, 7.568, 5.934], [5.582, 5.242, 12.041], [5.764, 4.244, 8.107], [7.906, 3.062, 9.715], [3.282, 2.319, 10.856], [8.265, 1.59, 6.043], [3.89, 8.286, 8.87], [1.801, 6.78, 13.098], [4.526, 2.916, 9.997], [7.579, 10.193, 9.743], [0.289, 7.352, 5.008], [3.415, 0.221, 5.868], [7.732, 6.656, 12.339], [2.395, 8.509, 9.505], [9.588, 9.929, 7.872], [7.995, 4.081, 12.108], [3.182, 0.691, 10.704], [9.7, 10.053, 12.184], [7.849, 1.303, 7.622], [10.303, 8.498, 7.921], [2.657, 5.803, 8.182], [1.524, 6.012, 9.316], [7.112, 9.356, 7.24], [8.732, 4.411, 6.034], [4.313, 8.902, 7.418], [8.168, 8.371, 5.006], [1.048, 1.737, 9.117], [3.692, 9.422, 12.672], [10.391, 8.04, 9.478], [4.19, 2.051, 7.558], [7.878, 3.098, 5.542], [7.875, 4.493, 18.706], [3.332, 6.371, 13.33], [0.743, 6.083, 20.392], [0.325, 8.51, 19.167], [0.739, 4.314, 23.993], [2.237, 8.903, 16.422], [4.241, 4.315, 23.993], [0.74, 9.564, 23.993], [9.492, 1.905, 21.984], [4.312, 0.706, 20.457], [2.29, 3.282, 19.433], [7.74, 9.562, 23.992], [6.005, 1.369, 19.506], [2.325, 7.462, 19.75], [6.054, 7.114, 19.608], [4.242, 9.563, 23.993], [4.006, 9.712, 17.384], [5.991, 9.88, 22.173], [5.989, 1.907, 21.984], [9.492, 9.88, 22.172], [0.942, 0.39, 15.431], [9.48, 5.967, 18.299], [0.946, 4.599, 18.921], [2.49, 8.413, 23.564], [4.237, 7.123, 23.931], [8.089, 1.093, 15.426], [9.492, 3.163, 23.566], [4.29, 1.027, 18.134], [4.241, 5.748, 22.463], [7.743, 4.314, 23.994], [7.743, 7.121, 23.934], [4.242, 1.873, 23.94], [9.407, 7.278, 19.85], [2.49, 4.632, 22.175], [7.771, 8.245, 19.304], [7.029, 8.678, 14.804], [9.492, 4.627, 22.171], [5.991, 3.163, 23.566], [9.492, 8.412, 23.564], [5.999, 2.796, 14.264], [0.741, 7.121, 23.937], [4.242, 0.501, 22.468], [2.485, 7.159, 21.979], [0.719, 4.148, 17.022], [0.742, 1.872, 23.939], [5.342, 8.425, 18.076], [1.085, 2.419, 16.026], [0.712, 9.774, 17.483], [2.493, 1.91, 21.985], [7.731, 5.838, 20.359], [9.523, 1.566, 19.851], [2.491, 3.165, 23.568], [9.675, 3.5, 19.459], [4.15, 6.62, 20.128], [2.287, 9.878, 14.429], [5.992, 4.63, 22.175], [5.992, 7.156, 21.981], [2.614, 1.357, 19.539], [9.911, 8.604, 16.51], [1.982, 6.274, 18.202], [6.575, 3.209, 19.44], [7.742, 0.498, 22.466], [0.74, 5.75, 22.463], [0.748, 0.71, 20.284], [8.097, 3.154, 17.085], [7.741, 1.871, 23.935], [0.742, 0.5, 22.466], [2.685, 9.339, 18.923], [7.743, 5.747, 22.464], [9.494, 7.156, 21.981], [5.991, 8.413, 23.563], [2.492, 9.884, 22.176], [8.912, 6.283, 15.328], [2.49, 3.122, 14.871], [7.785, 0.689, 20.313], [7.638, 7.755, 16.755], [0.866, 5.554, 13.582], [5.923, 5.641, 14.768], [6.206, 0.549, 14.271], [0.557, 6.463, 16.106], [1.117, 3.341, 13.079], [1.642, 1.151, 17.73], [9.017, 8.302, 13.426], [10.231, 3.016, 14.7], [6.852, 0.826, 17.726], [4.466, 4.21, 13.82], [4.107, 10.198, 15.322], [9.48, 0.947, 17.823], [5.54, 7.389, 13.353], [7.9, 4.163, 14.82], [6.574, 5.908, 18.076], [1.336, 8.09, 14.015]]}, "structure_after_r2SCAN": {"cell_angstrom": [10.5, 10.5, 29.0], "elements": "Si O Si O O O O O O Si O O O O Si Si O Si O Si O O O O Si O Si Si O O Si O O Si Si Si O O O Si O Si O O O Si Si Si Si O O O O O O O O O O O Si Si O O Si O O Si O O O O Hf O O O O O O O O O O O Hf Hf Hf O Hf O O O O O Hf Hf O O Hf O Hf O O O Hf O O O O Hf Hf O O Hf O O O O Hf Hf O O Hf Hf O O Hf O O Hf O O O Hf Hf O O O Hf O Hf O Hf O O O O La O O La La Sm O La O O Sm O O La La O O", "tags": "11101010110010101110000110000110000010011010110111100110111000100001110011112122211211121222111221212222121122212221211121121112211112211221222211111111111111111111", "positions_angstrom": [[4.166, 10.096, 11.199], [0.264, 0.715, 10.081], [1.288, 7.482, 10.005], [9.895, 1.526, 5.935], [7.59, 1.503, 11.808], [2.95, 8.216, 5.213], [5.477, 0.548, 11.301], [3.954, 6.67, 8.637], [9.872, 2.445, 11.612], [7.894, 1.772, 16.906], [7.539, 0.433, 5.166], [5.524, 9.154, 5.138], [1.3, 7.359, 11.58], [8.316, 4.594, 7.578], [7.038, 0.081, 11.213], [4.426, 3.384, 8.46], [3.258, 3.048, 12.277], [7.274, 4.354, 8.788], [1.853, 2.762, 10.122], [0.412, 2.685, 6.478], [1.203, 8.597, 7.124], [1.874, 0.763, 8.102], [1.94, 2.366, 6.061], [7.266, 5.56, 9.879], [7.082, 5.511, 11.506], [10.326, 4.081, 5.913], [7.068, 9.426, 5.608], [8.041, 10.284, 8.207], [0.317, 2.795, 8.107], [4.706, 8.937, 10.122], [0.05, 0.839, 11.706], [9.375, 7.399, 7.158], [2.1, 6.208, 6.707], [9.219, 7.242, 5.541], [4.06, 9.236, 5.867], [2.875, 1.327, 6.912], [1.308, 1.024, 12.711], [3.12, 4.274, 8.132], [8.546, 5.795, 5.216], [8.311, 2.813, 11.224], [7.047, 9.428, 12.302], [1.636, 7.568, 5.934], [5.558, 5.385, 11.978], [5.764, 4.244, 8.107], [7.852, 3.087, 9.693], [3.262, 2.34, 10.853], [8.265, 1.59, 6.043], [3.893, 8.285, 8.864], [1.737, 6.999, 13.102], [4.506, 2.942, 9.999], [7.603, 10.224, 9.745], [0.289, 7.352, 5.008], [3.415, 0.221, 5.868], [7.744, 6.746, 12.291], [2.394, 8.529, 9.458], [9.588, 9.929, 7.872], [7.977, 4.174, 12.049], [3.147, 0.717, 10.646], [9.616, 10.167, 12.176], [7.849, 1.303, 7.622], [10.303, 8.498, 7.921], [2.657, 5.803, 8.182], [1.531, 6.024, 9.323], [7.112, 9.356, 7.24], [8.732, 4.411, 6.034], [4.313, 8.902, 7.418], [8.168, 8.371, 5.006], [1.047, 1.741, 9.116], [3.714, 9.536, 12.641], [10.381, 8.04, 9.468], [4.19, 2.051, 7.558], [7.878, 3.098, 5.542], [7.603, 4.808, 18.629], [3.255, 6.555, 13.339], [0.485, 6.412, 20.289], [0.074, 8.803, 19.024], [0.473, 4.693, 23.898], [2.063, 9.191, 16.335], [3.974, 4.694, 23.898], [0.474, 9.942, 23.899], [9.226, 2.284, 21.889], [4.05, 1.059, 20.363], [2.003, 3.599, 19.335], [7.474, 9.941, 23.898], [5.729, 1.717, 19.397], [2.076, 7.786, 19.654], [5.797, 7.446, 19.506], [3.975, 9.942, 23.898], [3.785, 10.046, 17.3], [5.725, 10.259, 22.079], [5.722, 2.286, 21.889], [9.225, 10.259, 22.078], [0.768, 0.657, 15.349], [9.222, 6.284, 18.188], [0.67, 4.903, 18.821], [2.223, 8.792, 23.469], [3.971, 7.502, 23.836], [7.956, 1.342, 15.373], [9.225, 3.542, 23.471], [4.007, 1.371, 18.04], [3.975, 6.127, 22.368], [7.476, 4.692, 23.899], [7.477, 7.5, 23.839], [3.976, 2.252, 23.846], [9.162, 7.592, 19.754], [2.224, 5.011, 22.08], [7.534, 8.556, 19.201], [6.823, 8.911, 14.77], [9.225, 5.006, 22.076], [5.725, 3.542, 23.472], [9.225, 8.791, 23.47], [5.98, 2.987, 14.201], [0.474, 7.5, 23.843], [3.976, 0.88, 22.373], [2.218, 7.538, 21.885], [0.51, 4.433, 16.913], [0.475, 2.251, 23.844], [5.108, 8.758, 18.008], [0.9, 2.684, 15.946], [0.498, 10.064, 17.348], [2.226, 2.289, 21.89], [7.484, 6.164, 20.262], [9.266, 1.897, 19.77], [2.224, 3.544, 23.473], [9.405, 3.828, 19.368], [3.896, 6.95, 20.05], [2.141, 10.175, 14.332], [5.726, 5.009, 22.08], [5.725, 7.535, 21.887], [2.342, 1.673, 19.454], [9.731, 8.887, 16.332], [1.756, 6.566, 18.122], [6.258, 3.564, 19.313], [7.476, 0.877, 22.371], [0.474, 6.129, 22.369], [0.482, 1.04, 20.206], [7.88, 3.45, 17.011], [7.474, 2.25, 23.841], [0.476, 0.879, 22.372], [2.442, 9.661, 18.828], [7.477, 6.126, 22.369], [9.228, 7.534, 21.887], [5.724, 8.792, 23.469], [2.226, 10.263, 22.081], [8.793, 6.543, 15.23], [2.347, 3.325, 14.828], [7.51, 1.064, 20.214], [7.456, 7.959, 16.683], [0.763, 5.812, 13.604], [5.876, 5.874, 14.743], [6.089, 0.732, 14.218], [0.428, 6.772, 16.053], [1.036, 3.597, 12.922], [1.37, 1.452, 17.652], [8.925, 8.438, 13.471], [10.1, 3.229, 14.549], [6.568, 1.172, 17.611], [4.361, 4.374, 13.879], [3.921, 10.57, 15.25], [9.219, 1.241, 17.777], [5.476, 7.544, 13.257], [7.847, 4.381, 14.717], [6.306, 6.218, 17.992], [1.261, 8.34, 13.941]]}, "notes_on_the_results": {"known_limit": "Where our DFT code holds a lanthanide's 4f shell in the core, it uses pslibrary's PAW files with an added f projector. That projector was set by agreement with VASP, so a repeat in VASP isn't wholly independent. "}, "run_times": ["melt and quench of 2 cells with the learned potential PET-MAD, 64 runs (164 atoms): 2,258 to 6,462 s each on 4 vCPUs (AMD EPYC, Intel Xeon).", "r²SCAN relaxation in our DFT code, 128 runs (164 atoms): 135 to 974 s each on 16 vCPUs (AMD EPYC, Intel Xeon).", "HSE06 single point in our DFT code, 4 runs (164 atoms): 419 to 680 s each on 16 vCPUs (AMD EPYC, Intel Xeon)."]}